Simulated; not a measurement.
{"formula": "Ca6RhGa2", "space_group": "P-62m", "property": "Bader charges", "method": {"name": "r²SCAN, with Bader's analysis of the density", "program": "our DFT code", "known_error": "In our tests on over 100 crystals, our DFT code's and VASP's mean charges of an element differed by 0.01 e in the median, and by about 0.3 e at most, in perchlorates, where our DFT code's match a calculation with all the electrons."}, "notes": ["Sites are numbered by element in the order of the structure's list, and are given only where an element's atoms differ by 0.05 e or more.", "A Bader charge is not an oxidation state: in a salt it's usually smaller, and in an alloy it also counts how the atoms share the space.", "Our own script averages the atoms' charges, and gives any maximum of the density on a bond between two like atoms of a non-metal or metalloid to those atoms.", "Electrons between the atoms, as in an electride, count as an atom's unless the density has a maximum there."], "values": {"mean_charges_e": {"Ca": 1.23, "Rh": -2.75, "Ga": -2.31}, "charges_of_unlike_sites_e": {"Ca1": 1.27, "Ca2": 1.19}, "mean_basin_volumes_Å3": {"Ca": 17.2, "Rh": 48.6, "Ga": 50.6}}, "structure": {"cell": {"a": 8.415, "c": 4.122}, "sites": [["Ca", "3f", 0.4104, 0, 0], ["Ca", "3g", 0.757, 0, 0.5], ["Rh", "1a", 0, 0, 0], ["Ga", "2d", "1/3", "2/3", 0.5]], "relaxed_in": "r²SCAN", "starting_structure": "a calculated one from the Alexandria database"}, "ground_state": {"method": "r²SCAN", "program": "our DFT code", "energy_above_hull_meV_per_atom": 42, "magnetic_order": "none"}, "run_times": {"this_property": ["Our DFT code, r²SCAN single point with Bader charges (9 atoms, 432 k-points): 31 s on 4 vCPUs (AMD EPYC)."]}}